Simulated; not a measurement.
{"formula": "K2PuNb3O12", "space_group": "R-3m", "property": "refractive index and optical absorption", "method": {"name": "r²SCAN by independent particles, moved to HSE06's gap, without excitons, local fields, phonons or spin–orbit coupling", "program": "dft", "known_error": "We have no test on magnets, and in our tests on 54 other crystals with direct gaps over 1.2 eV, it missed the refractive index measured below the gap by 3% on average."}, "notes": ["In a magnet one shift for all transitions is crude, and those within an ion's own shell, which colour many such crystals, are missing. With Pu, spin–orbit coupling could lower the edge by anything from almost nothing to about 1.2 eV, and no value from this spectrum is corrected for that. If p, d or f levels of Pu form a band edge, spin–orbit coupling mixes them, which can brighten a weak or forbidden transition, though not one that parity forbids. r²SCAN misplaces the f levels of Pu, so the transitions from or to them are unreliable.", "Spin–orbit coupling, which is left out, splits a partly filled f shell, and may change the gap and this spectrum markedly.", "The onsets share the error of HSE06's gap. We have no test on such magnets, and in our tests on four magnetic dioxides of actinides HSE06 missed the measured gap by 0.3 eV on average.", "The remaining notes are on the crystal's structure and ground state.", "A partly filled 5f shell has several states in r²SCAN, and a calculation can end in one that is up to 0.1 eV per atom above the lowest, with another gap and another ranking of the magnetic orders.", "r²SCAN puts the filled 5f levels of plutonium too high and the empty ones too low, so the real gap may be much wider than r²SCAN's, as it was by 1.5 to 2 eV in our tests of three dioxides.", "With spin–orbit coupling a gap in r²SCAN is usually too narrow, so it needn't be nearer the real one than the gap without.", "r²SCAN can choose the wrong magnetic order, or give one to a crystal that really has none."], "caution": "The crystal's structure or ground state is in some doubt; see the notes after the results.", "values": {"refractive_index_at_long_wavelengths": 2.19, "electronic_permittivity": 4.81, "refractive_index_at_589_nm": 2.35, "refractive_index_at_589_nm_by_polarisation": {"across c": 2.35, "along c": 2.34}, "birefringence_at_long_wavelengths": 0.03, "birefringence_at_589_nm": 0.014, "abbe_number": null, "onset_of_direct_absorption_at_1_per_μm_eV": 2.84, "onset_above_band_gap_eV": 0.35, "onset_of_direct_absorption_at_10_per_μm_eV": 3.16, "direct_absorption_at_589_nm_per_μm": 0, "efficiency_of_an_ideal_solar_cell_0.5_μm_thick_by_direct_absorption_percent": 5.9}, "structure": {"cell": {"a": 7.367, "c": 18.692}, "sites": [["K", "6c", 0, 0, 0.3998], ["Pu", "3a", 0, 0, 0], ["Nb", "9d", 0.5, 0, 0.5], ["O", "18h", 0.1263, 0.8737, 0.1856], ["O", "18h", 0.1275, 0.8725, 0.9385]], "relaxed_in": "r²SCAN", "starting_structure": "a calculated one from the Alexandria database"}, "ground_state": {"method": "r²SCAN", "program": "dft", "energy_above_hull_meV_per_atom": 82, "magnetic_order": "antiferromagnetic"}, "notes_on_the_results": {"notes": ["Every transition is moved up by 1.04 eV, which makes the least direct gap 2.49 eV, as in HSE06. That is also its band gap, to within 0.02 eV.", "The transition across r²SCAN's least direct gap is forbidden or nearly so: its Kane energy 2|p|²/m is under 0.01 eV. The first transition at that point whose mean Kane energy is 1 eV or more lies 1.67 eV higher.", "Direct absorption that is under 1 per μm, but can still matter in a thick piece, begins at the least direct gap of 2.49 eV.", "The polarisations' onsets lie close together: their spread, from where one reaches 1 per μm to where all do, is 0.02 eV.", "Up to 9 eV, the mean ε₂, smoothed by 0.1 eV, has peaks of 4.3 at 3.6 eV, 3.5 at 4.4 eV and 8.8 at 5.9 eV.", "The mean index rises by 0.1639 from 656 to 486 nm, for an Abbe number of 8.2, which doesn't count, since the crystal absorbs at or near those wavelengths.", "Sunlight (AM1.5G) offers 6.4 mA/cm² above the band gap of 2.48 eV, of which a film 500 nm thick on a mirror, with no reflection at its front, absorbs 3.0. With only the radiative loss of a perfect absorber with that gap, a film's efficiency would be 5.9%.", "The remaining notes are on the crystal's structure and ground state.", "The ground state's moments on plutonium are the spins alone, without the orbital moments that spin–orbit coupling brings. The real moments on plutonium, and their order, may be quite different, or they may vanish.", "The ground state's band edges weren't searched for again with spin–orbit coupling, so its gap with that may be too wide."]}, "run_times": {"this_property": ["HSE06 single point with band energies, 2 runs (36 atoms, 16 k-points, bands at 4 k-points, spin-polarised): 8.4 to 9.3 min each on 32 vCPUs (Intel Xeon).", "PBEsol+U single point, 2 runs (36 atoms, 4 k-points, spin-polarised): 17 to 19 s each on 4 vCPUs (Intel Xeon).", "PBEsol+U search for the lowest filling of the orbitals (36 atoms, 4 k-points, spin-polarised, light settings): 49 s on 4 vCPUs (Intel Xeon).", "r²SCAN single point with independent-particle optics, 2 runs (36 atoms, 64 k-points, spin-polarised): 47 s (1 k-point for the optics, 102 empty bands) and 15 min (173 empty bands, k·p interpolation between the k-points) on 16 vCPUs (Intel Xeon).", "Together these used 14 vCPU-hours."]}}